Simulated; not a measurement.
{"formula": "NiCu2Zn", "space_group": "P4/mmm", "property": "optical response and colour of a metal", "method": {"name": "r²SCAN", "program": "dft", "known_error": "In our tests on 21 metals, its reflectance near 633 nm missed the measured one by 4 percentage points in the median, but by 19 to 28 in copper, TiN and AuAl₂, and in an earlier test by 38 in VN."}, "notes": ["The spectrum is that of independent particles, without local fields or spin–orbit coupling. The free electrons' damping isn't calculated, but taken as 0.1 eV. The transitions between bands are smeared by 0.1 eV, and their lifetimes, which would smooth peaks and dips, are left out.", "A reflectance is a flat surface's at normal incidence, and the colour is that of its mirror reflection in daylight. They and ε are means over polarisations. The film is free-standing and has that mean ε, and the sunlight is AM1.5G. The sphere is far smaller than the wavelength, and a value for a range is a mean over photon energy. The dip is the lowest clear local minimum from 390 to 750 nm, and its place is only rough.", "r²SCAN puts the filled d bands of Cu too high, so any transitions from them begin too low, in a true metal by some tenths of an eV.", "The lowest plasmon is taken as the first energy at which ε₁ rises through zero with an ε₂ under 2, or under 5 if that zero is sharp. The strongest peak of energy loss can lie far higher. Over 8 eV ε₁ often grazes zero, so the plasmon can be many eV wide, and another zero could have counted. Its energy hasn't been tested against measurement."], "structure": {"cell": {"a": 3.543, "c": 3.665}, "sites": [["Ni", "1a", 0, 0, 0], ["Cu", "2e", 0, 0.5, 0.5], ["Zn", "1c", 0.5, 0.5, 0]], "relaxed_in": "r²SCAN", "starting_structure": "a measured one from the Crystallography Open Database"}, "values": {"unscreened_plasma_energy_of_free_electrons_eV": 5.95, "least_unscreened_plasma_energy_over_polarisations_eV": 4.48, "polarisation_of_plasmon_and_onset": "across c", "lowest_plasmon_eV": 10.77, "interband_onset_eV": null, "reflectance_percent": {"450 nm": 64, "550 nm": 68, "633 nm": 63, "650 nm": 62}, "permittivity_at_633_nm": {"ε1": -5.7, "ε2": 28}, "dip_in_reflectance": {"wavelength_nm": 670, "reflectance_percent": 62}, "interband_ε2": {"0.5 eV": 23, "0.75 eV": 42, "1 eV": 37, "1.25 eV": 28, "1.5 eV": 24, "2 eV": 28, "3 eV": 9.1, "5 eV": 7.0}, "plasmonic_quality_−ε1/ε2_at_633_nm": 0.2, "colour_CIELAB": {"L*": 86, "a*": -3, "b*": 3, "C*": 4}, "sunlight_absorbed_by_an_opaque_piece_percent": 33, "daylight_through_a_10_nm_film_percent": 19, "width_of_hyperbolic_range_eV": 0.0, "absorption_of_a_small_sphere_in_water_um2_per_um3": {"400 to 700 nm": 16, "700 to 1350 nm": 4.5}, "mean_interband_ε2_from_800_to_2500_nm": 32}, "ground_state": {"method": "r²SCAN", "program": "dft", "energy_above_hull_meV_per_atom": 6, "magnetic_order": "none"}, "notes_on_the_results": {"notes": ["The free electrons' plasma energy is 5.95 eV (6.6 across c and 4.5 along c). The plasmon is given for light polarised across c, where the crystal conducts best. With the transitions between bands, the lowest plasmon lies at 10.77 eV, where that polarisation's ε₁ rises through zero and ε₂, with the free electrons' part, is 1.8.", "Up to 8 eV, the mean ε₂ of the transitions between bands has a local peak of 42 at 0.8 eV. For light polarised across c, the ε₂ of the transitions between bands is already over 1 at 0.3 eV, the lowest energy that is looked at, so no onset is given. A clear window, in which it stays under 1 just above the plasmon, is looked for only where the plasmon lies under 5 eV.", "The absorption of a small sphere of it in water has no strong, clear peak between 0.5 and 5 eV, but rises to 64 μm² per μm³ by 5 eV. The sphere's plasmon needs ε₁ near −3.5 and a small ε₂.", "From 1.59 eV to 1.95 eV, ε₁ is negative for one polarisation and positive for another, and that is the widest of several such stretches. But to count as hyperbolic it has to be larger in size than ε₂ in both, and no such range is 0.05 eV wide. Within that stretch it comes nearest at 1.84 eV, where ε is −8.7 + 23i across c and 4.4 + 31i along c."]}, "run_times": {"this_property": ["r²SCAN single point with independent-particle optics (4 atoms, 1,296 k-points, 21 empty bands): 4.1 min on 4 vCPUs (AMD EPYC)."]}}